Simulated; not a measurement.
{"formula": "Ba2Ga3Al5", "space_group": "P-4m2", "property": "Bader charges", "method": {"name": "r²SCAN, with Bader's analysis of the density", "program": "our DFT code", "known_error": "In our tests on over 100 crystals, our DFT code's and VASP's mean charges of an element differed by 0.01 e in the median, and by about 0.3 e at most, in perchlorates, where our DFT code's match a calculation with all the electrons."}, "notes": ["Sites are numbered by element in the order of the structure's list, and are given only where an element's atoms differ by 0.05 e or more.", "A Bader charge is not an oxidation state: in a salt it's usually smaller, and in an alloy it also counts how the atoms share the space.", "Our own script averages the atoms' charges, and gives any maximum of the density on a bond between two like atoms of a non-metal or metalloid to those atoms.", "Electrons between the atoms, as in an electride, count as an atom's unless the density has a maximum there."], "values": {"mean_charges_e": {"Ba": 1.17, "Ga": -0.85, "Al": 0.04}, "charges_of_unlike_sites_e": {"Ga1": -0.25, "Ga2": -1.15, "Al1": 0.72, "Al2": -0.14, "Al3": -0.14, "Al4": -0.12}, "mean_basin_volumes_Å3": {"Ba": 26.3, "Ga": 24.9, "Al": 20.5}}, "structure": {"cell": {"a": 4.548, "c": 11.107}, "sites": [["Ba", "2g", 0, 0.5, 0.2452], ["Ga", "1a", 0, 0, 0], ["Ga", "2g", 0, 0.5, 0.8718], ["Al", "1b", 0.5, 0.5, 0], ["Al", "1c", 0.5, 0.5, 0.5], ["Al", "1d", 0, 0, 0.5], ["Al", "2g", 0, 0.5, 0.6336]], "relaxed_in": "r²SCAN", "starting_structure": "a calculated one from the Alexandria database"}, "ground_state": {"method": "r²SCAN", "program": "our DFT code", "energy_above_hull_meV_per_atom": 24, "magnetic_order": "none"}, "notes_on_the_results": {"notes": ["The remaining notes are on the crystal's structure and ground state.", "Another structure of this formula, one from Alexandria in space group Ibam, lies 17 meV per atom below the crystal."]}, "run_times": {"this_property": ["Our DFT code, r²SCAN single point with Bader charges (10 atoms, 384 k-points): 21 s on 4 vCPUs (AMD EPYC)."]}}